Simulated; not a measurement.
{"formula": "La4AgIn3", "space_group": "P4/mmm", "property": "Bader charges", "method": {"name": "r²SCAN, with Bader's analysis of the density", "program": "our DFT code", "known_error": "In our tests on over 100 crystals, our DFT code's and VASP's mean charges of an element differed by 0.01 e in the median, and by about 0.3 e at most, in perchlorates, where our DFT code's match a calculation with all the electrons."}, "notes": ["A Bader charge is not an oxidation state: in a salt it's usually smaller, and in an alloy it also counts how the atoms share the space.", "Our own script averages the atoms' charges, and gives any maximum of the density on a bond between two like atoms of a non-metal or metalloid to those atoms.", "Electrons between the atoms, as in an electride, count as an atom's unless the density has a maximum there."], "caution": "The crystal's structure or ground state is in some doubt; see the notes after the results.", "values": {"mean_charges_e": {"La": 1.19, "Ag": -1.19, "In": -1.2}, "mean_basin_volumes_Å3": {"La": 26.1, "Ag": 30.1, "In": 35.4}}, "structure": {"cell": {"a": 3.754, "c": 17.074}, "sites": [["La", "2g", 0, 0, 0.1163], ["La", "2g", 0, 0, 0.3714], ["Ag", "1c", 0.5, 0.5, 0], ["In", "1d", 0.5, 0.5, 0.5], ["In", "2h", 0.5, 0.5, 0.2407]], "relaxed_in": "r²SCAN", "starting_structure": "a calculated one from the Alexandria database"}, "ground_state": {"method": "r²SCAN", "program": "our DFT code", "energy_above_hull_meV_per_atom": 21, "magnetic_order": "ferrimagnetic", "kind_of_order_is_decided_in_this_method": false}, "notes_on_the_results": {"notes": ["The remaining notes are on the crystal's structure and ground state.", "The magnetic order is undecided, since the lowest states are too close to rank with confidence. DFT often gives a metal weak moments that the real one lacks, so this one's may not be real."]}, "run_times": {"this_property": ["Our DFT code, r²SCAN single point with Bader charges (8 atoms, 507 k-points, spin-polarised): 34 s on 16 vCPUs (AMD EPYC)."]}}